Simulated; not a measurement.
{"formula": "Zn2Ga12Al5", "space_group": "C2/m", "property": "electric field gradients and quadrupole couplings", "method": {"name": "r²SCAN", "program": "dft", "known_error": "In our tests on 74 crystals, 83 quadrupole couplings of various elements lay typically 10% from the measured ones, and within 25% four times in five, though small ones can be far off."}, "notes": ["The gradients are for atoms at rest. Vzz is the tensor's principal value of largest size. A coupling is the size of eQVzz/h, for the isotope's tabulated quadrupole moment Q (Stone, IAEA, INDC(NDS)-0833, 2021). A site's number counts its element's sites in the structure's order."], "caution": "Some of these results are doubtful; see the notes after them.", "values": {"sites": {"Zn": {"Vzz_1e21_V_per_m2": 0.51, "asymmetry": 0.56, "isotope": "67Zn", "quadrupole_coupling_size_MHz": 1.5, "highest_NQR_line_MHz": 0.426}, "Ga1": {"Vzz_1e21_V_per_m2": 1.84, "asymmetry": 0.53, "isotope": "69Ga", "quadrupole_coupling_size_MHz": 7.61, "highest_NQR_line_MHz": 3.98}, "Ga2": {"Vzz_1e21_V_per_m2": -3.0, "asymmetry": 0.94, "isotope": "69Ga", "quadrupole_coupling_size_MHz": 12.4, "highest_NQR_line_MHz": 7.06}, "Ga3": {"Vzz_1e21_V_per_m2": -3.91, "asymmetry": 0.23, "isotope": "69Ga", "quadrupole_coupling_size_MHz": 16.2, "highest_NQR_line_MHz": 8.15}, "Ga4": {"Vzz_1e21_V_per_m2": 1.75, "asymmetry": 0.48, "isotope": "69Ga", "quadrupole_coupling_size_MHz": 7.23, "highest_NQR_line_MHz": 3.75}, "Al1": {"Vzz_1e21_V_per_m2": 1.67, "asymmetry": 0.38, "Vzz_axis": "at 77° to its shortest bond (to Al)", "isotope": "27Al", "quadrupole_coupling_size_MHz": 5.92, "highest_NQR_line_MHz": 1.73}, "Al2": {"Vzz_1e21_V_per_m2": -0.93, "asymmetry": 0.83, "Vzz_axis": "at 37° to its shortest bond (to Al)", "isotope": "27Al", "quadrupole_coupling_size_MHz": 3.3, "highest_NQR_line_MHz": 0.899}, "Al3": {"Vzz_1e21_V_per_m2": 0.79, "asymmetry": 0.55, "Vzz_axis": "at 84° to its shortest bond (to Ga)", "isotope": "27Al", "quadrupole_coupling_size_MHz": 2.79, "highest_NQR_line_MHz": 0.796}}}, "structure": {"cell": {"a": 13.438, "b": 7.749, "c": 6.583, "beta": 103.02}, "sites": [["Zn", "4g", 0, 0.2952, 0], ["Ga", "4i", 0.0906, 0, 0.9226], ["Ga", "4i", 0.4136, 0, 0.6867], ["Ga", "8j", 0.0925, 0.2966, 0.658], ["Ga", "8j", 0.1948, 0.2068, 0.2418], ["Al", "2c", 0, 0, 0.5], ["Al", "4i", 0.2044, 0, 0.5816], ["Al", "4i", 0.3059, 0, 0.0201]], "relaxed_in": "r²SCAN", "starting_structure": "a calculated one from the Alexandria database"}, "ground_state": {"method": "r²SCAN", "program": "dft", "energy_above_hull_meV_per_atom": 126, "magnetic_order": "none"}, "notes_on_the_results": {"notes": ["By Löwdin's projections, Al1's p orbital along the axis of Vzz holds 0.59 electrons, and the two across it 0.66 each on average; Al2's p orbital along the axis of Vzz holds 0.69 electrons, and the two across it 0.63 each on average; Al3's p orbital along the axis of Vzz holds 0.63 electrons, and the two across it 0.64 each on average. These counts move charge from anions to cations, so they compare only between sites with like neighbours, and to about 0.03 electron. In our tests an imbalance of under 0.2 electron followed the gradient poorly.", "At Zn, Ga1, Ga2, Ga3 and Ga4, a coarser mesh of k-points may change the gradient by up to a quarter, or by 0.04 × 10²¹ V/m² where it is small.", "Where the asymmetry is near 1, Vzz's sign and axis say little.", "The remaining notes are on the crystal's structure and ground state.", "The crystal's relaxation moved far from the starting structure."]}, "run_times": {"this_property": ["r²SCAN single point with electric field gradients, 2 runs (19 atoms): 23 s (600 k-points) and 30 s (300 k-points) on 16 vCPUs.", "r²SCAN single point (19 atoms, 300 k-points): 50 s on 16 vCPUs (Intel Xeon).", "Together these used 27 vCPU-minutes."]}}